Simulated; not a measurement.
{"formula": "NbO2", "space_group": "P4_2/mnm", "property": "relaxed structure and formation energy", "method": {"name": "r²SCAN", "program": "dft", "known_error": "On oxides and halides in our tests, it missed measured formation enthalpies by 0.07 eV per atom and volumes by 1% on average. Its competing phases and elements may have used any of our builds. Put on one zero, their energies agreed within 0.13 meV per atom in nine of ten, but about one magnetic run in fifty ended in another state."}, "notes": ["A learned potential took the relaxation's first steps, and DFT finished it. No distortion of lower symmetry was looked for, except any that an order of spins or orbitals brings, so the crystal may be unstable against one.", "The hull is built from a list of measured and predicted phases of these elements, in the same method. Most of those were relaxed by a learned potential and then loosely by DFT, which in a few left the potential's cell as it was.", "In our tests the cohesive energies of 22 transition metals missed by 0.4 eV per atom on average, and a compound carries its elements' errors in proportion.", "The states at the Fermi level are averaged over about 0.1 eV.", "The formation energy is relative to bcc Nb and O₂ molecules.", "A real form can lie above another if it is made at high pressure or temperature. DFT can also misrank two forms, as r²SCAN puts rutile above anatase, and hcp Co above bcc."], "structure": {"cell": {"a": 4.94, "c": 2.895}, "sites": [["Nb", "2a", 0, 0, 0], ["O", "4f", 0.2873, 0.2873, 0]], "relaxed_in": "r²SCAN", "before_relaxation": {"source": "a calculated one from the Materials Project", "space_group": "P4_2/mnm", "cell": {"a": 4.977, "c": 2.928}, "sites": [["Nb", "2a", 0, 0, 0], ["O", "4f", 0.2882, 0.2882, 0]]}}, "values": {"formation_energy_eV_per_atom": -2.742, "energy_above_hull_meV_per_atom": 51, "cohesive_energy_eV_per_atom": 6.78, "band_gap_eV": 0.0, "states_at_fermi_level_per_eV_per_atom": 0.48, "unenhanced_sommerfeld_coefficient_mJ_per_K2_per_mol_of_atoms": 1.13, "density_g_per_cm3": 5.87, "volume_Å3_per_atom": 11.77, "magnetic_order": "none", "list_of_orders": [{"order": "parallel spins", "energy_meV_per_magnetic_atom": -1.0}, {"order": "no moments", "energy_meV_per_magnetic_atom": 0}], "dimensions_of_bonding": 3, "is_polar": false, "nearest_neighbours_Å": {"Nb–O": 2.01}, "neighbours": {"Nb": "6 O (2 at 2.01 and 4 at 2.07 Å) [NbO₆ octahedron]", "O": "3 Nb (1 at 2.01 and 2 at 2.07 Å)"}, "shortest_distances_of_other_pairs_Å": {"Nb–Nb": 2.89}, "lowest_mixture_of_other_formulas": [{"formula": "Nb12O29", "space_group": "C2/m", "share_of_atoms": 0.621, "formation_energy_eV_per_atom": -2.881, "structure_is_from": "the Materials Project"}, {"formula": "Nb2O3", "space_group": "R-3", "share_of_atoms": 0.379, "formation_energy_eV_per_atom": -2.586, "structure_is_by_analogy": true}], "energy_above_that_mixture_meV_per_atom": 28}, "measured": ["The measured melting point is 2188 K (quoted by Wikipedia).", "Measured on NbO2 (I41/a): band gap 0.88 eV.", "Measured on NbO2 (tetragonal, I41/a): cohesive energy 6.9272 eV per atom (0 K).", "Measured: density 5.9 g/cm³ (rutile type).", "Measured: formation enthalpy -797 kJ/mol (rutile type).", "Measured: formation enthalpy -190.9 kcal/mol, or -2.759 eV/atom (tetragonal, TiO2 type, 298 K).", "Measured on NbO2 (I41/a): volume 11.59 Å³/atom (diffraction).", "Measured on NbO2 (I41/a): volume 11.69 Å³/atom (diffraction).", "Measured on NbO2 (I41/a): volume 11.68 Å³/atom (diffraction)."], "notes_on_the_results": {"notes": ["Through its 6 O, Nb shares edges with 2 Nb, and corners with 8 Nb (Nb–O–Nb 136°).", "The crystal lies 51 meV per atom above another structure of this formula, one from the Materials Project in space group I4_1/a. That structure has a formation energy of −2.793 eV per atom and 11.7 Å³ per atom, and is listed with 24 atoms in its primitive cell. On its own mesh of k-points, that structure's gap is 0.5 eV in r²SCAN (a full calculation, which looks between those k-points, may find it up to 1 eV narrower, or closed).", "The relaxed crystal is itself among the listed phases, one from the Materials Project, and the Materials Project or the COD lists a sample in its space group.", "This is the lowest state found from six collinear starts. The list's distances and energies, per Nb, are from rougher runs with fewer k-points, on the structure relaxed from parallel spins. With the two compared states relaxed and with the full k-points, none of them keeps its moments."]}, "run_times": {"relaxation_and_ground_state": ["r²SCAN single point, 14 runs: from 4 s (6 atoms, 128 k-points, spin-polarised) to 13 s (6 atoms, 1,176 k-points, spin-polarised) on 4 vCPUs (AMD EPYC), summing to 98 s.", "r²SCAN relaxation (6 atoms, 512 k-points, 5 steps): 8 s on 4 vCPUs (AMD EPYC).", "r²SCAN relaxation (6 atoms, 1,176 k-points, spin-polarised, 5 steps): 12 s on 16 vCPUs (AMD EPYC).", "r²SCAN single point with band energies (6 atoms, 576 k-points, bands at 291 k-points): 10 s on 4 vCPUs (AMD EPYC).", "Together these used 11 vCPU-minutes."]}}